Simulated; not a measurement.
{"property": "XPS core-level shifts at a defect", "host": "silicon", "formula": "Si", "space_group": "Fd-3m", "defect": "an interstitial Mo", "symbol": "Mo_i(0)", "charge": 0, "series": ["Core-level shifts of the host's atoms around an interstitial guest in silicon"], "method": "Every value is calculated by DFT, and not measured, in the plane-wave PAW program VASP 6.6.1. The cell has 216 sites, on a lattice from r²SCAN in our DFT code, with one mean-value k-point, a cutoff of 320 eV and the PAW files Mo_sv and Si_GW. The start is the lowest state of this charge in an earlier search of many sites, shapes and spins, in r²SCAN and HSE06. Its relaxation is in the meta-GGA r²SCAN, as a closed shell. That state's bonds, charges and core levels are used to choose at most three atoms, within 5.5 Å of the defect. On that structure, r²SCAN, the screened hybrid HSE06 and the GGA PBEsol give each one's binding energy as the difference of two total energies (ΔSCF), without and with a whole core hole. Its electron leaves the cell, the valence electrons relax, and the atoms and the other core electrons are held. The hole has no spin, and there is no spin–orbit coupling. Such an energy holds a constant of the PAW file, so only its shift is given, from a reference in the same supercell. Our own code aligns each cell with the perfect one by its far atoms' core levels, and takes out the potential of a charged defect's images, as Kumagai and Oba's point charges (Phys. Rev. B 89, 195205) in the crystal's calculated static permittivity. The warm-ups start from neutral atoms' density, which in a charged cell draws a harmless warning from VASP's mixer (BRMIX).", "definitions": "A positive shift is to a higher binding energy. It's that between two peaks of one sample, with one Fermi level, in the limit of few defects. A defect that moves the Fermi level also moves all the peaks together, which isn't counted. A charged defect's own potential is counted, with no screening by free carriers or by a nearby defect of the other sign. The initial-state part is from the Kohn–Sham core level in the ground state, and the screening part is the rest, which is negative where the electrons screen the hole better than at the reference. The final state is the one that an SCF with a closed shell reached, and there are no satellites, widths or intensities. Few atoms lie beside a dilute defect, so a shift doesn't show that its peak could be seen. A small v is a vacancy.", "lab_check": "This method missed its lab check, whose mark was a mean miss of 25%. On 36 shifts of a host's atom with one or two known bonds changed, r²SCAN's mean miss was 0.63 eV, or 56% of the measured shifts' mean size (59% in HSE06 and 52% in PBEsol). Of the 34 that were measured at 0.3 eV or more, it gave 33 the right sign and 1 almost no shift, but it gave the smaller shift of Si–H in silicon the wrong sign. All are lines of O, C, Si, Ge or As, so no metal's line was checked, and none was measured at a lone defect in a bulk crystal. They are of the same bond at a surface, at an interface or in a film, where its strain, screening and charge differ. Our shift was too large in 13 of the 14 where our defect was charged (mostly O–H), and too small in 15 of the 22 where it was neutral. On 6 shifts between two forms of a guest, mostly in heavily doped or implanted samples, r²SCAN's mean miss was 2.55 eV (89%), with every sign right. Most of that miss is from two shifts in SiO₂ between forms of opposite charge, which it made about 2.5 times too large.", "known_error": "In our tests in r²SCAN, a cell about twice as large moved 35 shifts at 16 charged defects by a mean 0.02 eV (1.5% of their mean size) and at most 0.08, and 12 shifts at 6 neutral ones by a mean 0.04 eV (6%) and at most 0.15, at a deep defect in silicon. A cutoff of 600 eV with harder PAW files for the light elements moved 20 shifts by a mean 0.01 eV (0.7%). Like atoms' core levels in the perfect cells differ by up to 0.04 eV, and mostly by under 0.01, so a shift of under 0.1 eV means little. Searching 47 defects again, with three times the random moves, found a state that was over 0.1 eV lower at 5 of their 154 stable charges (3%), all in oxides.", "notes": ["Mo's own line isn't given, as this defect is the reference for Mo's other forms in this crystal.", "With one k-point, atoms that should be alike beside a deep defect in silicon can differ in their places and shifts, and the most shifted of them is the one given. ", "In our tests on a few gas molecules, the frozen core of this PAW file for Si made Si 2p shifts about 10% larger than all-electron ΔSCF's in PySCF with bonds to F or Cl, and about 20% with bonds to O."], "lines": [{"line": "Si 2p", "atom": "Si2", "which": "the Si whose bonds the defect changes most, or one of several such, which is on or near a site of its own, 2.4 Å from the nearest part of the defect", "neighbours_in_r²SCAN": "4 Si at 2.33 to 2.40 Å and 1 Mo at 2.43 Å", "against": "the line of Si in the perfect crystal", "shift_eV": {"r²SCAN": 0.28, "HSE06": 0.3, "PBEsol": 0.24}, "agreement_between_methods": "The three methods agree on the sign. They span 0.06 eV, or 22% of their mean size.", "parts_in_r²SCAN_eV": {"initial_state": 0.4, "screening": -0.12}, "alignment_and_images_included_in_r²SCAN_eV": 0.06, "reference_sites_in_r²SCAN": [{"neighbours": "4 Si at 2.36 Å"}]}], "structure_in_r²SCAN": {"shape": "One Mo lies between the sites, with 10 Si at 2.43 to 2.75 Å.", "largest_force_eV_per_Å": 0.01, "triplet_above_the_closed_shell_at_this_structure_and_k_point_eV": 0.6, "nearest_and_most_shifted_atoms": {"columns": "atom, x, y and z (Å from the defect's middle), and initial-state shift (eV; Si 2p) from its own site in the perfect crystal, or for one of the defect's own atoms from its reference", "rows": ["Mo1 0.000 0.000 0.000 –", "Si2 1.401 1.403 -1.402 +0.40", "Si3 1.403 -1.411 1.412 +0.39", "Si4 -1.413 -1.411 -1.404 +0.39", "Si5 -1.413 1.406 1.413 +0.39", "Si6 2.745 -0.004 0.004 +0.06", "Si7 -0.004 -0.004 -2.746 +0.06", "Si8 -0.006 2.747 0.006 +0.06", "Si9 0.000 -2.753 -0.001 +0.06", "Si10 -2.753 0.002 0.001 +0.06", "Si11 -0.001 0.003 2.753 +0.06", "Si12 4.071 1.365 1.373 +0.02", "Si13 -1.374 1.365 -4.072 +0.02", "Si14 4.073 -1.372 -1.364 +0.02", "Si15 1.364 -1.373 -4.073 +0.02", "Si16 -1.374 4.073 -1.363 +0.02", "Si17 2.744 2.748 -2.745 +0.08", "Si18 2.744 -2.753 2.756 +0.09", "Si19 -2.756 -2.753 -2.745 +0.09", "Si20 -2.756 2.747 2.755 +0.08"]}, "primitive_cell_Å": ["0.0000 2.7221 -2.7221", "-2.7221 -2.7221 0.0000", "0.0000 2.7221 2.7221"], "supercell_matrix": [[-3, -6, -3], [-3, 0, 3], [-3, 0, -3]], "nearest_image_Å": 16.3}, "run_times": ["r²SCAN relaxation in VASP, with core levels and a triplet's single point (217 atoms): 674 s on 16 vCPUs (AMD EPYC).", "r²SCAN relaxation of the perfect cell in VASP, with core levels and Bader charges (216 atoms): 466 s on 16 vCPUs (AMD EPYC).", "r²SCAN single point in VASP, and its Bader charges in critic2 (216 atoms): 447 s on 16 vCPUs (Intel Xeon).", "r²SCAN single points without a core hole and with each, in VASP, from a semilocal warm-up, 2 runs (216 to 217 atoms): 488 to 991 s each on 16 vCPUs (AMD EPYC, Intel Xeon).", "HSE06 single point without a core hole, in VASP, from a semilocal warm-up, 2 runs (216 to 217 atoms): 1,251 to 1,478 s each on 16 vCPUs (AMD EPYC).", "HSE06 single point with a core hole, in VASP, from a semilocal warm-up, 2 runs (216 to 217 atoms): 870 to 885 s each on 16 vCPUs (AMD EPYC).", "PBEsol single points without a core hole and with each, in VASP, from a semilocal warm-up, 2 runs (216 to 217 atoms): 297 to 299 s each on 16 vCPUs (AMD EPYC).", "PBEsol single point without a core hole, in VASP, from a semilocal warm-up (216 atoms): 156 s on 16 vCPUs (AMD EPYC)."]}